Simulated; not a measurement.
{"formula": "V3Si", "space_group": "Pm-3n", "property": "the elastic constants, and the bulk, shear and Young's moduli", "method": {"name": "small strains, starting from the crystal as relaxed in AM05", "program": "VASP 6.6.1", "run_in": "AM05", "as_run": ["VASP strained the relaxed crystal, in AM05."], "in_general": "The cell is strained slightly along each independent direction, its atoms are relaxed, and the elastic constants are read from the stresses, in the ground state's own method and magnetic order. The moduli are Hill's means for a dense polycrystal at 0 K. They say how a perfect crystal gives at first, and nothing of when it yields or breaks. Our DFT code, VASP or ABINIT gives the forces and stresses, and our own scripts fit the constants to them. Outside our DFT code they also relax the atoms, and they correct VASP's stress for its cutoff."}, "notes": ["VASP strained the relaxed crystal, in AM05."], "values": {"bulk_modulus_in_GPa": 213, "shear_modulus_in_GPa": 53, "Young's_modulus_in_GPa": 147}, "structure": {"cell": {"a": 4.645}, "sites": [["V", "6c", 0.25, 0, 0.5], ["Si", "2a", 0, 0, 0]], "relaxed_in": "AM05", "starting_structure": "a measured one from the Crystallography Open Database"}, "notes_on_the_results": {"notes": ["Elastic constants in GPa (atoms relaxed under strains of about 2%): C₁₁ = 252, C₁₂ = 193, C₄₄ = 78.3.", "A polycrystal, by Hill's mean: bulk modulus 213 GPa, shear modulus 53.0 GPa, Young's modulus 147 GPa, Poisson's ratio 0.39."]}, "run_times": {"this_calculation": ["The learned potential PET-OMat, finite-difference Hessian to precondition DFT's relaxation, 2 runs (8 atoms): 9 to 12 s each on 4 vCPUs (Intel Xeon).", "VASP, AM05 relaxation in a fixed cell for the elastic constants, 2 runs (8 atoms, 15×15×15 k-mesh, 5 steps): 18 to 33 min each on 16 vCPUs.", "Together these used 14 vCPU-hours."]}}